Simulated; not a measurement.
{"series": "A molecule breaks one of a surface atom's bonds (the etchant: HF; the surface: Si₀.₅Ge₀.₅(100)-(2×1), with one H on each dimer atom; the site: 2; the bond: to *GeH (a dimer bond); the atom's end groups: F; the atom's bonds to the solid: 3)", "what_changes": "the proton's relay", "about": "These values are gathered from the members' own records, and the series may have further members that aren't given here. A pair of members is compared in the methods that have both. The methods disagree on it if two put it in opposite orders, each by more than any stated margin, and it's otherwise too close to tell if one is within that margin. Signs are counted likewise. A percentage is null where the mean size is within the margin. Agreement between methods doesn't show that they're right.", "quantities": [{"quantity": "the adsorption energy, in eV", "methods_and_checks": ["Plane-wave PAW DFT on slabs in the DFT code, with no zero-point terms. A learned potential proposed the structures, r²SCAN+rVV10 converged them, and any other method is a single point on those. Where 17 saddles from the same search were set against experiments, mostly for small molecules on silicon and metals, r²SCAN+rVV10's energy from the gas was off by 0.38 eV on average (70% of their mean size), and too low in 16. Against seven measured activation energies of eliminations from silanes, halodisilanes and germanes in the gas, r²SCAN+rVV10 with zero-point terms was off by 0.18 eV on average (8%), and missed our mark on the changes between like reactions (0.28 eV off, or about 100% of their mean size). On those molecules ωB97M-V (7%) and CCSD(T) (5%) met our marks. The highest step of one atom's removal didn't predict the measured activation energies of eight whole etches of Si and SiO₂, and missed our mark. Three of those, all by halogens or their atoms, had a stage for which no path to a stable product was found, and the other five were off by 0.8 eV on average (about 80%). RPBE has no dispersion term, so can put a state that dispersion binds, as it does a large adsorbed molecule, far too high. The methods' agreement is therefore also counted without it."], "members": [{"member": "H₂O", "note": "Its own record lists a doubt. Its path starts with one bond already parted, for which no saddle was located.", "r²SCAN+rVV10": -0.9, "HSE06-D3(BJ)": -0.79, "rev-vdW-DF2": -0.79, "RPBE": -0.25, "ωB97M-V": -0.85}, {"member": "none", "note": "Its own record lists a doubt.", "r²SCAN+rVV10": -0.39, "HSE06-D3(BJ)": -0.33, "rev-vdW-DF2": -0.33, "RPBE": -0.06, "ωB97M-V": -0.38}], "agreement": {"margin": 0.03, "all methods but RPBE": {"on_each_member's_sign": {"agree": 2, "disagree": 0}, "on_each_pair's_order": {"agree": 1, "disagree": 0}}, "all methods": {"on_each_member's_sign": {"agree": 2, "disagree": 0}, "on_each_pair's_order": {"agree": 1, "disagree": 0}}, "HSE06-D3(BJ) against r²SCAN+rVV10": {"on_each_member's_sign": {"agree": 2, "disagree": 0}, "on_each_pair's_order": {"agree": 1, "disagree": 0}, "mean_difference": 0.085, "mean_absolute_difference_as_percent_of_the_mean_size": 13.2, "mean_absolute_difference_in_changes_between_members_as_percent_of_their_mean_size": 9.8}, "rev-vdW-DF2 against r²SCAN+rVV10": {"on_each_member's_sign": {"agree": 2, "disagree": 0}, "on_each_pair's_order": {"agree": 1, "disagree": 0}, "mean_difference": 0.085, "mean_absolute_difference_as_percent_of_the_mean_size": 13.2, "mean_absolute_difference_in_changes_between_members_as_percent_of_their_mean_size": 9.8}, "ωB97M-V against r²SCAN+rVV10": {"on_each_member's_sign": {"agree": 2, "disagree": 0}, "on_each_pair's_order": {"agree": 1, "disagree": 0}, "mean_difference": 0.03, "mean_absolute_difference_as_percent_of_the_mean_size": 4.7, "mean_absolute_difference_in_changes_between_members_as_percent_of_their_mean_size": 7.8}, "RPBE against r²SCAN+rVV10": {"on_each_member's_sign": {"agree": 2, "disagree": 0}, "on_each_pair's_order": {"agree": 1, "disagree": 0}, "mean_difference": 0.49, "mean_absolute_difference_as_percent_of_the_mean_size": 76.0, "mean_absolute_difference_in_changes_between_members_as_percent_of_their_mean_size": 62.7}}}, {"quantity": "the reaction energy, in eV", "methods_and_checks": ["Plane-wave PAW DFT on slabs in the DFT code, with no zero-point terms. A learned potential proposed the structures, r²SCAN+rVV10 converged them, and any other method is a single point on those. Where 17 saddles from the same search were set against experiments, mostly for small molecules on silicon and metals, r²SCAN+rVV10's energy from the gas was off by 0.38 eV on average (70% of their mean size), and too low in 16. Against seven measured activation energies of eliminations from silanes, halodisilanes and germanes in the gas, r²SCAN+rVV10 with zero-point terms was off by 0.18 eV on average (8%), and missed our mark on the changes between like reactions (0.28 eV off, or about 100% of their mean size). On those molecules ωB97M-V (7%) and CCSD(T) (5%) met our marks. The highest step of one atom's removal didn't predict the measured activation energies of eight whole etches of Si and SiO₂, and missed our mark. Three of those, all by halogens or their atoms, had a stage for which no path to a stable product was found, and the other five were off by 0.8 eV on average (about 80%). RPBE has no dispersion term, so can put a state that dispersion binds, as it does a large adsorbed molecule, far too high. The methods' agreement is therefore also counted without it. A relay comes back unchanged, so it can't change this energy. Any differences here only show which forms of the surface and the product each case's search found."], "members": [{"member": "H₂O", "note": "Its own record lists a doubt.", "r²SCAN+rVV10": -1.53, "HSE06-D3(BJ)": -1.34, "rev-vdW-DF2": -1.35, "RPBE": -0.93, "ωB97M-V": -1.57}, {"member": "none", "note": "Its own record lists a doubt.", "r²SCAN+rVV10": -1.53, "HSE06-D3(BJ)": -1.34, "rev-vdW-DF2": -1.35, "RPBE": -0.93, "ωB97M-V": -1.57}], "agreement": {"margin": 0.03, "all methods but RPBE": {"on_each_member's_sign": {"agree": 2, "disagree": 0}, "on_each_pair's_order": {"agree": 0, "disagree": 0, "too_close_to_tell": 1}}, "all methods": {"on_each_member's_sign": {"agree": 2, "disagree": 0}, "on_each_pair's_order": {"agree": 0, "disagree": 0, "too_close_to_tell": 1}}, "HSE06-D3(BJ) against r²SCAN+rVV10": {"on_each_member's_sign": {"agree": 2, "disagree": 0}, "on_each_pair's_order": {"agree": 0, "disagree": 0, "too_close_to_tell": 1}, "mean_difference": 0.19, "mean_absolute_difference_as_percent_of_the_mean_size": 12.4, "mean_absolute_difference_in_changes_between_members_as_percent_of_their_mean_size": null}, "rev-vdW-DF2 against r²SCAN+rVV10": {"on_each_member's_sign": {"agree": 2, "disagree": 0}, "on_each_pair's_order": {"agree": 0, "disagree": 0, "too_close_to_tell": 1}, "mean_difference": 0.18, "mean_absolute_difference_as_percent_of_the_mean_size": 11.8, "mean_absolute_difference_in_changes_between_members_as_percent_of_their_mean_size": null}, "ωB97M-V against r²SCAN+rVV10": {"on_each_member's_sign": {"agree": 2, "disagree": 0}, "on_each_pair's_order": {"agree": 0, "disagree": 0, "too_close_to_tell": 1}, "mean_difference": -0.04, "mean_absolute_difference_as_percent_of_the_mean_size": 2.6, "mean_absolute_difference_in_changes_between_members_as_percent_of_their_mean_size": null}, "RPBE against r²SCAN+rVV10": {"on_each_member's_sign": {"agree": 2, "disagree": 0}, "on_each_pair's_order": {"agree": 0, "disagree": 0, "too_close_to_tell": 1}, "mean_difference": 0.6, "mean_absolute_difference_as_percent_of_the_mean_size": 39.2, "mean_absolute_difference_in_changes_between_members_as_percent_of_their_mean_size": null}}}]}